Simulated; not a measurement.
{"formula": "Na2SO4", "space_group": "Fddd", "property": "elastic stiffness", "method": {"name": "r²SCAN, from the stresses under strains of about 1% with the atoms relaxed, at 0 K", "program": "dft", "known_error": "In our tests of r²SCAN on semiconductors and insulators without moments, the bulk modulus was typically 6% from the measured one (167 crystals), and the shear modulus 4%, mostly too high (57)."}, "notes": ["The constants are the independent ones, in Voigt's notation, with x along a and y in the plane of a and b.", "The first three moduli are a polycrystal's, as Hill's means of Reuss's and Voigt's bounds, and they give the sound speeds and the Debye temperature. The hydrostatic bulk modulus is a single crystal's, in the limit of zero pressure. The minimum conductivity is Cahill's estimate of what vibrations alone would carry in the same solid fully disordered, at high temperature, and isn't the crystal's.", "An elastically stable crystal can still have unstable vibrations.", "The remaining notes are on the crystal's structure and ground state.", "The gap in r²SCAN is typically 20 to 30% too narrow, by our tests."], "values": {"bulk_modulus_GPa": 48.2, "shear_modulus_GPa": 25.0, "young_modulus_GPa": 63.9, "poisson_ratio": 0.28, "elastically_stable": true, "elastic_constants_GPa": {"C11": 89.5, "C12": 27.9, "C13": 31.1, "C22": 76.4, "C23": 17.3, "C33": 122, "C44": 16.0, "C55": 24.2, "C66": 21.1}, "density_g_per_cm3": 2.7, "hydrostatic_bulk_modulus_GPa": 47.3, "bulk_modulus_bounds_GPa": [47.3, 49.0], "shear_modulus_bounds_GPa": [23.6, 26.4], "universal_anisotropy_index": 0.63, "bulk_over_shear_modulus": 1.93, "young_moduli_along_x_y_z_GPa": [74.1, 67.2, 111], "linear_compressibilities_along_x_y_z_per_TPa": [6.38, 9.58, 5.19], "longitudinal_sound_speed_km_per_s": 5.49, "transverse_sound_speed_km_per_s": 3.04, "mean_sound_speed_km_per_s": 3.39, "debye_temperature_K": 435, "minimum_lattice_thermal_conductivity_W_per_m_K": 1.2}, "measured": ["Measured: bulk modulus 43.4 GPa (thenardite, single crystal, 298 K, adiabatic).", "Measured: density 2.663 g/cm³ (thenardite, at STP).", "Measured: density 2.69 g/cm³ (288 to 298 K).", "Measured: density 2700 kg/m³ (323 to 373 K).", "Measured: shear modulus 22.3 GPa (thenardite, single crystal, 298 K, isotropic average)."], "structure": {"origin_choice": 2, "cell": {"a": 5.855, "b": 9.73, "c": 12.268}, "sites": [["Na", "16f", 0.125, 0.4401, 0.125], ["S", "8a", 0.125, 0.125, 0.125], ["O", "32h", 0.0213, 0.285, 0.4433]], "relaxed_in": "r²SCAN", "starting_structure": "a measured one from the Crystallography Open Database"}, "ground_state": {"method": "r²SCAN", "program": "dft", "energy_above_hull_meV_per_atom": 0, "magnetic_order": "none"}, "run_times": {"this_property": ["r²SCAN relaxation in a fixed cell for the elastic constants, 7 runs (14 atoms, 5×5×5 k-mesh): from 6 s (1 step) to 13 s (6 steps) on 16 vCPUs (AMD EPYC), summing to 73 s."]}}